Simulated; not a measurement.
{"formula": "PrP5", "space_group": "P2_1/m", "property": "Bader charges", "method": {"name": "r²SCAN, with Bader's analysis of the density", "program": "our DFT code", "known_error": "In our tests on ten compounds of lanthanides with 4f in the core, our DFT code's charge on the lanthanide was 0.03 to 0.08 e higher than VASP's, and no other element's differed by more."}, "notes": ["Sites are numbered by element in the order of the structure's list, and are given only where an element's atoms differ by 0.05 e or more.", "A Bader charge is not an oxidation state: in a salt it's usually smaller, and in an alloy it also counts how the atoms share the space.", "Our own script averages the atoms' charges, and gives any maximum of the density on a bond between two like atoms of a non-metal or metalloid to those atoms.", "The remaining notes are on the crystal's structure and ground state.", "Pr is calculated as trivalent, with its 4f electrons held in the core, so their moment and levels are left out. Its PAW file is pslibrary's, regenerated with an added f projector that was set by agreement with VASP."], "caution": "The crystal's structure or ground state is in some doubt; see the notes after the results.", "structure": {"cell": {"a": 5.089, "b": 9.616, "c": 5.498, "beta": 102.16}, "sites": [["Pr", "2e", 0.0092, 0.25, 0.3495], ["P", "2e", 0.2954, 0.25, 0.9026], ["P", "4f", 0.2964, 0.5305, 0.4009], ["P", "4f", 0.3862, 0.5897, 0.0489]], "relaxed_in": "r²SCAN", "starting_structure": "a calculated one from the Materials Project"}, "values": {"mean_charges_e": {"Pr": 1.81, "P": -0.36}, "charges_of_unlike_sites_e": {"P1": -0.49, "P2": -0.47, "P3": -0.19}, "mean_basin_volumes_Å3": {"Pr": 20.9, "P": 22.1}}, "ground_state": {"method": "r²SCAN", "program": "our DFT code", "energy_above_hull_meV_per_atom": 0, "magnetic_order_without_4f_moments": "none"}, "notes_on_the_results": {"notes": ["The remaining notes are on the crystal's structure and ground state.", "In r²SCAN, a gap as narrow as this crystal's is often half the real one, or less."]}, "run_times": {"this_property": ["Our DFT code, r²SCAN single point with Bader charges (12 atoms, 144 k-points): 24 s on 4 vCPUs (AMD EPYC)."]}}